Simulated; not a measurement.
{"film": "amorphous InGaZnO₄ (cooled at 3 K/ps)", "defect": "an oxygen vacancy", "method": "Plane-wave PAW DFT in VASP 6.6.1, with the potentials In_d, Ga_d_GW, Zn, O and H, at 450 eV, in a periodic amorphous cell of about 72 metal atoms, made self-consistent at the one k-point (¼, ¼, ¼). Each run begins with a rough one in PBEsol, which in a charged cell gives a BRMIX warning, as it starts from neutral atoms. Every run is a single point at a structure that r²SCAN relaxed in our DFT code, in a cell that a learned potential had quenched. A defect's structure is a minimum from a search about one site. It needn't be the lowest there, nor its charge the stable one. The cell has one defect for about 100 O, and a uniform background cancels any charge. Its O are matched to the perfect film's by the least movement, which also names any vacant site, and a distance from the defect is from the nearest of that site and its H. r²SCAN and LAK are meta-GGAs, and HSE06 is a screened hybrid. A quadrupole coupling, as NMR sees it, is C_Q = eQV_zz/h, where V_zz is the largest principal value in size of the electric field gradient at the nucleus, with the atoms at rest and no spin. η is that tensor's asymmetry, from 0 to 1, and near 1 the sign of C_Q means little. Q is 2.85783 for ²H, −25.58 for ¹⁷O, 772 for ¹¹⁵In, 107 for ⁷¹Ga and 122 for ⁶⁷Zn, in mb (Pyykkö, Mol. Phys. 116, 1328, 2018), the last good to 8%. The cores are frozen, so their polarisation is left out. The atoms described are any H, any hydroxyl's O, the nearest metal to any H on metal and, where electrons are trapped, the nearby metal or pair of metals whose spheres gain most s electrons in r²SCAN. Beside an H, those must also match the metals that hold the electrons in our DFT code. If that leaves no O or no metal, the most changed one is added, which is that within 4 Å whose 1s level the defect moves most, up or down. In, Ga and Zn count as bonded to O within 2.65, 2.35 and 2.5 Å, and to H within 2.45, 2.2 and 2.25, and H to O within 1.3.", "film's_making": "The film is modelled by 8 cubic, periodic and stoichiometric cells of 168 atoms, with no surface and no hydrogen of their own. A learned potential cooled each from a melt, at 3 K/ps from 1,900 to 700 K, at no pressure. r²SCAN relaxed the cells to zero pressure, though a cube keeps a shear stress of about 1 GPa, and aged them: it put a vacancy (neutral, and +2) or a proton at each O, or a hydride beside each metal atom, relaxed, undid that and relaxed again, and kept any form that was over 0.04 eV lower with no O–O or metal–metal bond. A wider search can still find lower ones. A sputtered or ALD film isn't made so, and its structure may differ.", "known_errors": "Against PySCF's r²SCAN with all electrons in 11 small molecules, the gradients at In, Ga and Zn were on average 10 to 12% too small with the usual potentials, and 2 to 4% with semicore ones, which free the next s and p shells. With either they were about 4% too small at O, and 3% too large at H. In four cells of amorphous InGaZnO₄, semicore potentials raised In's by 10%, Ga's by 9% and Zn's by 4%. No value here is corrected for that. In five defects' cells with the usual potentials, a cutoff of 600 eV or four k-points moved an element's in r²SCAN by under 1% on average. No larger cell was tried, and no second code has repeated a film.", "lab_check": "Against seven measured couplings of Zn, Ga and O in crystalline oxides and hydroxides, r²SCAN's median miss was 20%, which misses our bar of 15%, LAK's 20% and HSE06's 18%. r²SCAN's were 20 to 26% too small at three Ga, 43% at the one Zn, and up to 17% too large at three O. With semicore potentials, which we tried afterwards, its median miss was 18%. We found none at In or H, or in a film.", "series": "Quadrupole couplings: oxygen vacancies in amorphous InGaZnO₄ (cooled at 3 K/ps)", "cell": {"name": "cell 6, site 148", "atoms_with_no_defect": "In24 Ga24 Zn24 O96", "side_Å": 12.9, "film's_density_g/cm³": 5.88}, "charge": "0", "metals_about_the_vacant_site_in_the_perfect_film": "InGaZn", "atoms_within_4_Å_of_the_defect_or_described_below,_by_their_numbers_in_this_cell,_xyz_in_Å": "the vacant site: 0.00 0.00 0.00; Ga 47: -0.80 -0.04 -1.37; Zn 56: -0.71 0.89 1.17; In 13: 1.13 -1.48 0.52; O 115: -0.68 -2.71 0.53; O 155: -1.09 1.60 -2.19; O 113: 0.22 -0.67 -2.85; O 147: -0.55 2.82 0.58; O 103: -2.46 -0.93 -1.63; O 127: -0.01 1.00 2.98; O 112: 1.91 -2.19 -1.36; O 140: 3.00 -0.33 1.17; O 153: 2.24 2.40 -0.28; O 108: 0.47 -1.85 2.74; O 117: -2.51 0.86 2.05; Ga 25: -0.79 3.12 -1.27; Ga 34: 3.48 1.06 -0.04; Ga 38: -1.22 -2.70 2.28", "nuclei": [{"nucleus": "¹⁷O of atom 113", "is": "the most changed O within 4 Å", "neighbours_(and_how_many_O_each_metal_has)": "Ga at 1.85 Å (4 O), Ga at 1.90 Å (3 O), In at 2.16 Å (5 O)", "from_the_defect_Å": 2.93, "in_the_perfect_film": "Ga at 1.84 Å (4 O), Ga at 1.86 Å (4 O), In at 2.16 Å (5 O)", "moved_from_there_Å": 0.13, "in_the_perfect_film_in_r²SCAN": {"C_Q_MHz": 5.87, "η": 0.55}, "C_Q_MHz": {"r²SCAN": 5.65, "LAK": 5.37, "HSE06": 5.84}, "η": {"r²SCAN": 0.55, "LAK": 0.56, "HSE06": 0.53}}, {"nucleus": "⁷¹Ga of atom 47", "is": "a metal with a share of the trapped electrons", "neighbours": "O at 1.85, 1.90 and 1.90 Å; nearest metal Zn at 2.71 Å", "from_the_defect_Å": 1.59, "in_the_perfect_film": "O at 1.82, 1.82, 1.86 and 1.86 Å; nearest metal Ga at 3.19 Å", "moved_from_there_Å": 0.25, "s_electrons_gained_in_r²SCAN": 0.07, "in_the_perfect_film_in_r²SCAN": {"C_Q_MHz": -8.2, "η": 0.98}, "C_Q_MHz": {"r²SCAN": -8.7, "LAK": -9.7, "HSE06": -9.2}, "η": {"r²SCAN": 0.5, "LAK": 0.47, "HSE06": 0.52}}], "other_atoms_within_4_Å": {"columns": "the atom (and its neighbours), its distance from the defect in Å, C_Q in MHz in the perfect film in r²SCAN, the same here in r²SCAN, LAK and HSE06, and η here in r²SCAN", "rows": ["Zn 56 (3 O, was 4 O) 1.64 -16.6 -10.4 -10.6 -11.1 0.39", "In 13 (5 O, was 6 O) 1.93 -241 -94 -95 -101 0.39", "O 115 (InGaZn) 2.85 5.33 5.27 4.85 5.50 0.18", "O 155 (Ga2Zn) 2.92 5.20 5.11 4.78 5.32 0.23", "O 147 (InGaZn2) 2.93 1.56 0.76 -0.74 0.83 0.92", "O 103 (InGa2) 3.09 5.62 5.83 5.47 6.02 0.10", "O 127 (InGaZn) 3.15 3.41 3.74 3.52 3.89 0.29", "O 112 (In3Zn) 3.21 2.52 2.71 2.60 2.75 0.73", "O 140 (In2Ga2) 3.24 -2.16 -2.04 -1.96 -2.15 0.71", "O 153 (InGaZn) 3.29 5.40 5.02 4.72 5.20 0.89", "O 108 (In2Ga2) 3.34 2.58 2.23 2.15 2.29 0.63", "O 117 (InGaZn2) 3.35 2.57 2.59 2.39 2.67 0.47", "Ga 25 (4 O) 3.47 18.2 19.0 19.0 19.6 0.20", "Ga 34 (4 O) 3.64 11.5 12.5 12.5 13.2 0.36", "Ga 38 (4 O) 3.74 -25.9 -25.2 -25.3 -26.6 0.54"]}, "run_times": ["r²SCAN ground state, with core levels and field gradients, in VASP, 2 runs (167 to 168 atoms): 468 to 799 s each on 16 vCPUs (AMD EPYC).", "LAK ground state, with core levels and field gradients, in VASP (167 atoms): 846 s on 16 vCPUs (Intel Xeon).", "HSE06 ground state, with core levels and field gradients, in VASP (167 atoms): 3,479 s on 16 vCPUs (AMD EPYC)."]}